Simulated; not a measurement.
{"formula": "KAgTiBr6", "space_group": "P-31c", "property": "relaxed structure and formation energy", "method": {"name": "r²SCAN+rVV10", "program": "dft"}, "notes": ["A learned potential took the relaxation's first steps, and DFT finished it. No distortion of lower symmetry was looked for, except any that an order of spins or orbitals brings, so the crystal may be unstable against one.", "The hull is built from a list of measured and predicted phases of these elements, in the same method. Most of those were relaxed by a learned potential and then loosely by DFT, which in a few left the potential's cell as it was.", "In our tests the cohesive energies of 22 transition metals missed by 0.4 eV per atom on average, and a compound carries its elements' errors in proportion.", "Our list of phases has no other structure of this formula, so none was compared.", "r²SCAN+rVV10 puts Cu's and Ag's filled d levels too high, so such a compound's gap is typically 1 to 2 eV too narrow, and can close."], "values": {"formation_energy_eV_per_atom": -1.246, "energy_above_hull_meV_per_atom": 57, "cohesive_energy_eV_per_atom": 3.23, "band_gap_eV": 1.11, "gap_is_direct": true, "least_direct_gap_eV": 1.11, "density_g_per_cm3": 3.94, "volume_Å3_per_atom": 31.58, "magnetic_order": "none", "dimensions_of_bonding": 3, "is_polar": false, "nearest_neighbours_Å": {"Ti–Br": 2.52, "Ag–Br": 2.84, "K–Br": 3.21}, "neighbours": {"K": "6 Br at 3.21 Å [KBr₆ octahedron]", "Ag": "6 Br at 2.84 Å [AgBr₆ octahedron, angles 75 to 96°]", "Ti": "6 Br at 2.52 Å [TiBr₆ octahedron, angles 86 to 95°]", "Br": "1 Ti at 2.52 Å, 1 Ag at 2.84 Å (Ti–Br–Ag 99°) and 1 K at 3.21 Å"}, "lowest_mixture_of_other_formulas": [{"formula": "K2TiBr6", "space_group": "P2_1/c", "share_of_atoms": 0.5, "formation_energy_eV_per_atom": -1.669, "structure_is_from": "Alexandria"}, {"formula": "TiBr4", "space_group": "C2/c", "share_of_atoms": 0.278, "formation_energy_eV_per_atom": -1.336, "structure_is_by_analogy": true}, {"formula": "AgBr", "space_group": "Fm-3m", "share_of_atoms": 0.222, "formation_energy_eV_per_atom": -0.436, "structure_is_from": "the Materials Project"}], "energy_above_that_mixture_meV_per_atom": 57}, "structure": {"cell": {"a": 7.085, "c": 13.074}, "sites": [["K", "2b", 0, 0, 0], ["Ag", "2c", "1/3", "2/3", 0.25], ["Ti", "2d", "2/3", "1/3", 0.25], ["Br", "12i", 0.0339, 0.3906, 0.6374]], "relaxed_in": "r²SCAN+rVV10", "before_relaxation": {"source": "a calculated one from the Alexandria database", "space_group": "P-31c", "cell": {"a": 7.2, "c": 13.893}, "sites": [["K", "2b", 0, 0, 0], ["Ag", "2c", "1/3", "2/3", 0.25], ["Ti", "2d", "2/3", "1/3", 0.25], ["Br", "12i", 0.0364, 0.3924, 0.6436]]}}, "notes_on_the_results": {"notes": ["Through its 6 Br, Ag shares edges with 3 Ti. Through its 6 Br, Ti shares edges with 3 Ag. That count leaves out K.", "The formation energy is relative to bcc K, fcc Ag, ω-Ti (lower in r²SCAN+rVV10 than its usual form) and solid Br₂.", "The TiBr₄ in the mixture lies 3 meV per atom below a measured form, which is in space group Pa-3 (COD 1535632).", "No moments survive from a start with parallel spins.", "The band gap is direct, at Γ. The valence bands are as high at a point near k = (0.33, 0.33, 0.25), to within 0.01 eV. Here k is in the reciprocal axes of the conventional cell."], "on_the_method": {"known_error": "On compounds with a large volume per atom in our tests, it missed measured formation enthalpies by 0.06 eV per atom and volumes by 1.7% on average. Its competing phases and elements may have used any of our builds. Put on one zero, their energies agreed within 0.13 meV per atom in nine of ten, but about one magnetic run in fifty ended in another state."}}, "run_times": {"relaxation_and_ground_state": ["The learned potential PET-MAD, first guess at the structure, which DFT may not use (18 atoms): 10 s on 4 vCPUs (Intel Xeon).", "r²SCAN+rVV10 single point, 2 runs (18 atoms): 8 s (75 k-points) and 14 s (32 k-points, spin-polarised) on 16 vCPUs (Intel Xeon).", "r²SCAN+rVV10 relaxation (18 atoms, 32 k-points, 6 steps): 9 s on 16 vCPUs (AMD EPYC).", "r²SCAN+rVV10 single point with band energies, 2 runs (18 atoms, 32 k-points): 11 s (bands at 24 k-points) and 11 s (bands at 27 k-points) on 16 vCPUs (Intel Xeon).", "Together these used 15 vCPU-minutes."]}}